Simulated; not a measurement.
{"formula": "GdPdBi", "space_group": "F-43m", "property": "piezoelectric response", "method": {"name": "PBEsol, from the Berry phases and stresses of strained cells, the Born charges and the vibrations at Γ, at 0 K, in its magnetic order and averaged over that order's domains", "program": "dft", "known_error": "In our tests of r²SCAN on three crystals like wurtzite, d₃₃ was 2 to 20% from the measured one, and a soft crystal's coefficients, or those whose electrons' and atoms' parts largely cancel, can be much further off; none of those tests was on a magnet or was in PBEsol."}, "notes": ["The coefficients are the independent ones of one structural domain, in Voigt's notation, with x along a and y in the plane of a and b. e is for a held strain, and d for a free crystal. Both change sign in the inverted crystal.", "The values leave out spin–orbit coupling.", "The remaining notes are on the crystal's structure and ground state.", "The ground state's two gaps alone don't show whether spin–orbit coupling has inverted the bands.", "Without spin–orbit coupling, the gap in r²SCAN+rVV10 of a compound of Pb, Bi or Po can be far wider than the real one, as it is in PbTe and Bi₂Te₃.", "With spin–orbit coupling a gap in r²SCAN+rVV10 is usually too narrow, unless the bands are inverted, so it needn't be nearer the real one than the gap without.", "r²SCAN+rVV10 can choose the wrong magnetic order, or give one to a crystal that really has none."], "caution": "Some of these results are doubtful; see the notes after them.", "structure": {"cell": {"a": 6.694}, "sites": [["Gd", "4a", 0, 0, 0], ["Pd", "4c", 0.25, 0.25, 0.25], ["Bi", "4b", 0.5, 0.5, 0.5]], "relaxed_in": "r²SCAN+rVV10", "starting_structure": "a calculated one from the Materials Project"}, "values": {"largest_longitudinal_e_C_per_m2": null, "largest_longitudinal_d_pC_per_N": null, "largest_shear_d_pC_per_N": null, "size_of_hydrostatic_d_pC_per_N": null, "largest_longitudinal_g_mV_m_per_N": null, "largest_thickness_coupling_k2_percent": null, "largest_shear_thickness_coupling_k2_percent": null, "largest_clamped_film_e31f_C_per_m2": null, "largest_harvesting_figure_GPa": null, "e_C_per_m2": null, "d_pC_per_N": null}, "ground_state": {"method": "r²SCAN+rVV10", "program": "dft", "energy_above_hull_meV_per_atom": 0, "magnetic_order": "antiferromagnetic"}, "notes_on_the_results": {"notes": ["Those differ slightly, which adds to the error of any difference between the runs, and can by itself fail a check.", "In r²SCAN+rVV10 the gap is under 0.3 eV, so the crystal was relaxed again in PBEsol. These results are for that crystal, and the structure that is given is the one from which it began. The new cell is 1.3% smaller, and its gap on the k-mesh is 0.10 eV. Part of any difference from a crystal whose values are in another functional is then the functional's.", "The numbers that follow are only as calculated, and are too unsure to count as results. In PBEsol the gap is only 0.10 eV, just under our limit of 0.1 eV, below which the response to a field may not be converged.", "Piezoelectric stress coefficient: e₁₄ = 0.40 C/m². Strain coefficient, for a free crystal, as calculated but too unsure to count: d₁₄ = 10.2 pC/N.", "Elastic constants, with the atoms free and no field: C₁₁ = 141, C₁₂ = 58.9 and C₄₄ = 39.8 GPa.", "The longitudinal e is largest in size along [111], at +0.47 C/m². Of that, +0.07 comes from the electrons with the atoms held, and +0.40 from the atoms' shifts, to which the vibration at 120 cm⁻¹ (54% Bi and 38% Gd, by kinetic energy) gives +0.27.", "A plate's most nearly longitudinal thickness vibration has a coupling k² of up to 0.6%, with the plate's normal along [111]. Along it, the static permittivity with the cell held is 30.4, and the stiffness against stretching is 139 GPa. A shear thickness vibration's k² is up to 1.5%, with the normal along [110]. Its motion is along (x, y, z) = (0.00, 0.00, 1.00), with an e of 0.40 C/m² in size and a stiffness at zero field of 39.8 GPa. The static permittivity along that normal is 30.4.", "In a film that its substrate holds in the plane, the transverse coefficient e₃₁,f, which is the charge on its faces for a stretch in the plane, is up to 0.48 C/m² in size, with the film's normal along (x, y, z) = (0.45, 0.45, 0.77). With that normal, e₃₁,f is −0.48 C/m² for a stretch along (x, y, z) = (0.71, −0.71, 0.00), against −0.22 for one across that. Of the −0.48, −0.07 comes from the electrons with the atoms held, and −0.41 from the atoms' shifts, to which the vibration at 120 cm⁻¹ (54% Bi and 38% Gd, by kinetic energy) gives −0.28. The harvesting figure e₃₁,f²/ε is up to 0.84 GPa, with the normal along (x, y, z) = (0.45, 0.45, 0.77), where the film's relative permittivity is 30.7.", "In size, the largest longitudinal d is 5.9 pC/N, along [111]. The largest voltage coefficient g of a plate with electrodes on its faces, which is d over the free crystal's permittivity, both along its normal, is 21.4 mV m/N, along [111]. The largest shear coefficient of any cut is 10.2 pC/N in size, with the field along [001], and the shear in the plane normal to the field. The crystal isn't polar, so an equal pressure on all sides gives no polarisation.", "A run warned that its k-mesh is coarse for the Berry phase, since the states at two neighbouring points overlap by only 0.69. So e and the figures that follow from it may be off, by an amount that we haven't tested."]}, "run_times": {"this_property": ["PBEsol single point, 2 runs (6 atoms, spin-polarised): 7 s (64 k-points) and 25 s (784 k-points) on 4 vCPUs (Intel Xeon).", "PBEsol relaxation (6 atoms, 256 k-points, spin-polarised, 4 steps): 20 s on 4 vCPUs (Intel Xeon).", "PBEsol single point with band energies (6 atoms, 784 k-points, bands at 154 k-points, spin-polarised): 18 s on 16 vCPUs (Intel Xeon).", "PBEsol single point with band energies, 2 runs (6 atoms, 784 k-points, bands at 3 k-points, spin-polarised): 25 s each on 4 vCPUs (Intel Xeon).", "PBEsol DFPT Γ-point phonons, permittivity and Born charges with their ground state (6 atoms, 256 k-points, 2,048-point non-uniform k-mesh for the field's response in a reduced basis, spin-polarised): 3.7 min on 16 vCPUs (AMD EPYC).", "PBEsol single point with Berry-phase polarisation, 3 runs (6 atoms, 10×10×10 k-mesh, spin-polarised): 66 s to 2.5 min each on 16 vCPUs (Intel Xeon), summing to 5.9 min.", "PBEsol single point with Berry-phase polarisation, 2 runs (6 atoms, 10×10×10 k-mesh, spin-polarised): 17 to 33 s each on 16 vCPUs.", "Together these used 3.0 vCPU-hours."]}}